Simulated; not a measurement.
{"formula": "CsAgYCl5", "space_group": "C2/c", "property": "orbital make-up of the electronic states", "method": {"name": "r²SCAN+rVV10, with Löwdin's projections of the states", "program": "our DFT code", "known_error": "In our tests on 61 crystals, our DFT code and VASP agreed within 0.05 eV on a centre and 1 point on a share nine times in ten, but another choice of orbitals often changes a share by 10 to 60% of itself, and typically moves a centre by 0.1 eV, or by 0.3 for an early metal's d and 0.7 for a metal's p."}, "notes": ["Our DFT code projects the states on free atoms' orbitals, made orthogonal by Löwdin's method, and our own script averages over energy, so counts and shares are approximate.", "A shell's centre is the mean energy of the middle 80% of its filled states, over all its element's atoms, and its marks are the means around their 10% and 90% points. Its count includes its share of the bonds, so a formally empty shell has one too.", "Energies are from the valence-band top, and states are counted down to −12 eV, or −17 for Cs 5p, Y 4d and Cl 3p. A shell may have gaps between its marks, so its centre is a mean and needn't be a level. Weight in a distant band can pull a mark far out, and the centre too.", "The shares of the highest filled and the lowest empty state are means over any states that are degenerate with them. Those within 0.3 eV can differ, since a flatter band nearby can outweigh that state.", "The rest of the states lies in shells that aren't named, such as most elements' outer s, or in no orbital, as between the atoms. At the lowest empty state it is so large that the named shells are a poor description. Most metals' empty p shells aren't projected on, so their neighbours' counts and shares take in part of that weight.", "The empty d shell of Cs isn't projected on, so the other atoms' shares take in part of that weight.", "The d shell of Y is wide enough to take in part of the neighbours' states, so its weight in the filled states can be too high.", "These states are calculated without spin–orbit coupling, which would split Cs 5p.", "The remaining notes are on the crystal's structure and ground state.", "r²SCAN+rVV10 puts Cu's and Ag's filled d levels too high, so such a compound's gap is typically 1 to 2 eV too narrow, and can close."], "values": {"filled_shells": {"Cs 5p": {"electrons_per_atom": 6.0, "centre_eV": -6.62, "lower_mark_eV": -6.7, "upper_mark_eV": -6.2}, "Ag 4d": {"electrons_per_atom": 9.9, "centre_eV": -1.49, "lower_mark_eV": -3.2, "upper_mark_eV": -0.3}, "Y 4d": {"electrons_per_atom": 1.6, "centre_eV": null, "lower_mark_eV": null, "upper_mark_eV": -1.4}, "Cl 3p": {"electrons_per_atom": 5.5, "centre_eV": -2.26, "lower_mark_eV": -3.5, "upper_mark_eV": -0.9}}, "shares_within_0.3_eV_of_the_valence_band_top_percent": {"Ag 4d": 51, "Cl 3p": 45, "Y 4d": 2, "the rest": 2}, "shares_within_0.3_eV_of_the_conduction_band_bottom_percent": {"Y 4d": 57, "Cl 3p": 4, "the rest": 39}, "shares_of_the_highest_filled_state_percent": {"Cl 3p": 52, "Ag 4d": 46, "the rest": 2}, "shares_of_the_lowest_empty_state_percent": {"Y 4d": 46, "Cl 3p": 2, "the rest": 52}}, "structure": {"cell": {"a": 8.493, "b": 12.288, "c": 9.933, "beta": 106.16}, "sites": [["Cs", "4e", 0, 0.3496, 0.25], ["Ag", "4e", 0, 0.6723, 0.25], ["Y", "4a", 0, 0, 0], ["Cl", "4e", 0, 0.0713, 0.25], ["Cl", "8f", 0.0989, 0.1961, 0.587], ["Cl", "8f", 0.1931, 0.4348, 0.9557]], "relaxed_in": "r²SCAN+rVV10", "starting_structure": "a calculated one from the Alexandria database"}, "ground_state": {"method": "r²SCAN+rVV10", "program": "our DFT code", "energy_above_hull_meV_per_atom": 59, "magnetic_order": "none"}, "notes_on_the_results": {"notes": ["Part of Y 4d lies far down, among the s bands, which pull its lower mark down to −14.4 eV, and can pull its centre too, which comes out at −4.36 eV, so neither is given as a value.", "The highest energy at which Cs 5p holds most of the states is −6.50 eV, and the next band begins 2.25 eV above that."]}, "run_times": {"this_property": ["Our DFT code, r²SCAN+rVV10 single point with density of states (16 atoms, 48 k-points, 384-point k-mesh for the density of states): 34 s on 16 vCPUs (Intel Xeon)."]}}